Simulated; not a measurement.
{"series": "ZnO with n Mg on cation sites, in a cell of 48 formula units, as a film at +2% strain", "what_changes": "the number n", "about": "These values are gathered from the members' own records, and the series may have further members that aren't given here. A pair of members is compared in the methods that have both. The methods disagree on it if two put it in opposite orders, each by more than any stated margin, and it's otherwise too close to tell if one is within that margin. Signs are counted likewise. A percentage is null where the mean size is within the margin. Agreement between methods doesn't show that they're right.", "quantities": [{"quantity": "the wurtzite phase's gap, in eV", "methods_and_checks": ["DFT, from structures that the learned potential PET-MAD proposed. Each semilocal functional has its own relaxations, and any other method is a single point on those of r²SCAN+rVV10. A film is a bulk cell, strained from its own composition's stress-free wurtzite phase. The gap counts a defect's level. The nearest checks against measurements follow. The HSE06 gap, against AlScN, AlBN, AlYN and ZnMgO films: 12% off on 13 values (mark 10%); the changes are 39% off; 7 of 8 go the right way. This missed our marks."], "members": [{"member": "n = 0 (Zn48O48)", "r²SCAN+rVV10": 1.23, "r²SCAN": 1.27, "PBEsol": 0.74, "LDA": 0.83, "HSE06": 2.57, "G₀W₀@r²SCAN": 3.08}, {"member": "n = 8 (Zn40Mg8O48)", "r²SCAN+rVV10": 1.64, "r²SCAN": 1.68, "PBEsol": 1.12, "LDA": 1.22, "HSE06": 2.96}, {"member": "n = 16 (Zn32Mg16O48)", "r²SCAN+rVV10": 2.04, "r²SCAN": 2.07, "PBEsol": 1.48, "LDA": 1.61, "HSE06": 3.3}, {"member": "n = 24 (Zn24Mg24O48)", "r²SCAN+rVV10": 2.41, "r²SCAN": 2.44, "PBEsol": 1.82, "LDA": 1.95, "HSE06": 3.63}, {"member": "n = 32 (Mg32Zn16O48)", "r²SCAN+rVV10": 2.85, "r²SCAN": 2.87, "PBEsol": 2.2, "LDA": 2.36, "HSE06": 4.02}], "agreement": {"margin": 0.03, "all methods": {"on_each_member's_sign": {"agree": 5, "disagree": 0}, "on_each_pair's_order": {"agree": 10, "disagree": 0}}, "r²SCAN against r²SCAN+rVV10": {"on_each_member's_sign": {"agree": 5, "disagree": 0}, "on_each_pair's_order": {"agree": 10, "disagree": 0}, "mean_difference": 0.032, "mean_absolute_difference_as_percent_of_the_mean_size": 1.6, "mean_absolute_difference_in_changes_between_members_as_percent_of_their_mean_size": 1.2}, "PBEsol against r²SCAN+rVV10": {"on_each_member's_sign": {"agree": 5, "disagree": 0}, "on_each_pair's_order": {"agree": 10, "disagree": 0}, "mean_difference": -0.562, "mean_absolute_difference_as_percent_of_the_mean_size": 27.6, "mean_absolute_difference_in_changes_between_members_as_percent_of_their_mean_size": 9.7}, "LDA against r²SCAN+rVV10": {"on_each_member's_sign": {"agree": 5, "disagree": 0}, "on_each_pair's_order": {"agree": 10, "disagree": 0}, "mean_difference": -0.44, "mean_absolute_difference_as_percent_of_the_mean_size": 21.6, "mean_absolute_difference_in_changes_between_members_as_percent_of_their_mean_size": 5.5}, "HSE06 against r²SCAN+rVV10": {"on_each_member's_sign": {"agree": 5, "disagree": 0}, "on_each_pair's_order": {"agree": 10, "disagree": 0}, "mean_difference": 1.26, "mean_absolute_difference_as_percent_of_the_mean_size": 62.0, "mean_absolute_difference_in_changes_between_members_as_percent_of_their_mean_size": 11.0}}}, {"quantity": "the barrier to uniform reversal by the layered hexagonal structure, in meV per formula unit", "methods_and_checks": ["DFT, from structures that the learned potential PET-MAD proposed. Each semilocal functional has its own relaxations, and any other method is a single point on those of r²SCAN+rVV10. A film is a bulk cell, strained from its own composition's stress-free wurtzite phase. A barrier is its top over the starting state, so it leaves out the larger climb from any lower structure on the way. Barriers have no measured values. The nearest checks against measurements follow, for r²SCAN+rVV10. The steepest slope of a uniform reversal's energy against its polarisation, in stress-free cells, against alloy films' coercive fields: 4.0 times as large on 9 values (mark 50%). This missed our marks. In clamped AlScN it's 6 times. Films switch by nuclei and moving walls. That slope's relative changes, against those of coercive fields: the changes are 39% off; 12 of 14 go the right way. This met our marks."], "members": [{"member": "n = 0 (Zn48O48)", "r²SCAN+rVV10": 150.6, "r²SCAN": 154.7, "PBEsol": 155.8, "LDA": 166.5, "HSE06": 190.6, "RPA@r²SCAN": 172.6}, {"member": "n = 8 (Zn40Mg8O48)", "r²SCAN+rVV10": 124.8, "r²SCAN": 130.2, "PBEsol": 130.3, "LDA": 137.6, "HSE06": 163.9}, {"member": "n = 16 (Zn32Mg16O48)", "r²SCAN+rVV10": 97.6, "r²SCAN": 104.7, "PBEsol": 103.9, "LDA": 106.7, "HSE06": 135.6}, {"member": "n = 24 (Zn24Mg24O48)", "r²SCAN+rVV10": 65.8, "r²SCAN": 74.8, "PBEsol": 73.4, "LDA": 71.1, "HSE06": 101.7}, {"member": "n = 32 (Mg32Zn16O48)", "r²SCAN+rVV10": 29.7, "r²SCAN": 40.1, "PBEsol": 37.7, "LDA": 30.0, "HSE06": 62.5}], "agreement": {"margin": 2.0, "all methods": {"on_each_member's_sign": {"agree": 5, "disagree": 0}, "on_each_pair's_order": {"agree": 10, "disagree": 0}}, "r²SCAN against r²SCAN+rVV10": {"on_each_member's_sign": {"agree": 5, "disagree": 0}, "on_each_pair's_order": {"agree": 10, "disagree": 0}, "mean_difference": 7.2, "mean_absolute_difference_as_percent_of_the_mean_size": 7.7, "mean_absolute_difference_in_changes_between_members_as_percent_of_their_mean_size": 5.4}, "PBEsol against r²SCAN+rVV10": {"on_each_member's_sign": {"agree": 5, "disagree": 0}, "on_each_pair's_order": {"agree": 10, "disagree": 0}, "mean_difference": 6.52, "mean_absolute_difference_as_percent_of_the_mean_size": 7.0, "mean_absolute_difference_in_changes_between_members_as_percent_of_their_mean_size": 2.6}, "LDA against r²SCAN+rVV10": {"on_each_member's_sign": {"agree": 5, "disagree": 0}, "on_each_pair's_order": {"agree": 10, "disagree": 0}, "mean_difference": 8.68, "mean_absolute_difference_as_percent_of_the_mean_size": 9.3, "mean_absolute_difference_in_changes_between_members_as_percent_of_their_mean_size": 12.9}, "HSE06 against r²SCAN+rVV10": {"on_each_member's_sign": {"agree": 5, "disagree": 0}, "on_each_pair's_order": {"agree": 10, "disagree": 0}, "mean_difference": 37.2, "mean_absolute_difference_as_percent_of_the_mean_size": 39.7, "mean_absolute_difference_in_changes_between_members_as_percent_of_their_mean_size": 5.9}}}, {"quantity": "the barrier on the lowest free path found, in meV per formula unit", "methods_and_checks": ["DFT, from structures that the learned potential PET-MAD proposed. Each semilocal functional has its own relaxations, and any other method is a single point on those of r²SCAN+rVV10. A film is a bulk cell, strained from its own composition's stress-free wurtzite phase. A barrier is its top over the starting state, so it leaves out the larger climb from any lower structure on the way. On a free path the rows of atoms needn't reverse in step, so its barrier depends on the cell's size. The main method is r²SCAN+rVV10. The other methods have only the saddle that is highest in the main one. Barriers have no measured values. The nearest checks against measurements follow, for r²SCAN+rVV10. The steepest slope of a uniform reversal's energy against its polarisation, in stress-free cells, against alloy films' coercive fields: 4.0 times as large on 9 values (mark 50%). This missed our marks. In clamped AlScN it's 6 times. Films switch by nuclei and moving walls. That slope's relative changes, against those of coercive fields: the changes are 39% off; 12 of 14 go the right way. This met our marks."], "members": [{"member": "n = 0 (Zn48O48)", "r²SCAN+rVV10": 57.9, "r²SCAN": 53.9, "PBEsol": 52.3, "LDA": 58.6, "HSE06": 53.5}, {"member": "n = 8 (Zn40Mg8O48)", "r²SCAN+rVV10": 54.2, "r²SCAN": 50.4, "PBEsol": 49.2, "LDA": 55.3, "HSE06": 49.2}, {"member": "n = 16 (Zn32Mg16O48)", "r²SCAN+rVV10": 51.4, "r²SCAN": 48.4, "PBEsol": 47.0, "LDA": 52.0, "HSE06": 47.9}, {"member": "n = 24 (Zn24Mg24O48)", "r²SCAN+rVV10": 49.2, "r²SCAN": 47.6, "PBEsol": 45.9, "LDA": 49.7, "HSE06": 50.1}, {"member": "n = 32 (Mg32Zn16O48)", "note": "Its rows are in step at its top.", "r²SCAN+rVV10": 29.6, "r²SCAN": 40.0, "PBEsol": 37.6, "LDA": 29.9, "HSE06": 62.4}], "agreement": {"margin": 2.0, "all methods": {"on_each_member's_sign": {"agree": 5, "disagree": 0}, "on_each_pair's_order": {"agree": 3, "disagree": 5, "too_close_to_tell": 2}}, "r²SCAN against r²SCAN+rVV10": {"on_each_member's_sign": {"agree": 5, "disagree": 0}, "on_each_pair's_order": {"agree": 8, "disagree": 0, "too_close_to_tell": 2}, "mean_difference": -0.4, "mean_absolute_difference_as_percent_of_the_mean_size": 9.4, "mean_absolute_difference_in_changes_between_members_as_percent_of_their_mean_size": 50.3}, "PBEsol against r²SCAN+rVV10": {"on_each_member's_sign": {"agree": 5, "disagree": 0}, "on_each_pair's_order": {"agree": 9, "disagree": 0, "too_close_to_tell": 1}, "mean_difference": -2.06, "mean_absolute_difference_as_percent_of_the_mean_size": 10.9, "mean_absolute_difference_in_changes_between_members_as_percent_of_their_mean_size": 46.9}, "LDA against r²SCAN+rVV10": {"on_each_member's_sign": {"agree": 5, "disagree": 0}, "on_each_pair's_order": {"agree": 10, "disagree": 0}, "mean_difference": 0.64, "mean_absolute_difference_as_percent_of_the_mean_size": 1.3, "mean_absolute_difference_in_changes_between_members_as_percent_of_their_mean_size": 2.9}, "HSE06 against r²SCAN+rVV10": {"on_each_member's_sign": {"agree": 5, "disagree": 0}, "on_each_pair's_order": {"agree": 3, "disagree": 5, "too_close_to_tell": 2}, "mean_difference": 4.16, "mean_absolute_difference_as_percent_of_the_mean_size": 19.2, "mean_absolute_difference_in_changes_between_members_as_percent_of_their_mean_size": 131.3}}}, {"quantity": "the polarisation that reverses by the layered hexagonal structure, in μC/cm²", "methods_and_checks": ["DFT, from structures that the learned potential PET-MAD proposed. Each semilocal functional has its own relaxations, and any other method is a single point on those of r²SCAN+rVV10. A film is a bulk cell, strained from its own composition's stress-free wurtzite phase. The nearest checks against measurements follow, for r²SCAN+rVV10. The polarisation, against the remanent one of AlScN, AlBN, AlYN, AlGdN, GaScN and ZnMgO films: 7% off on 15 values (mark 10%); the changes are 37% off; 6 of 6 go the right way. This met our marks."], "members": [{"member": "n = 0 (Zn48O48)", "r²SCAN+rVV10": 76.7, "r²SCAN": 76.2, "PBEsol": 77.3, "LDA": 79.4}, {"member": "n = 8 (Zn40Mg8O48)", "r²SCAN+rVV10": 75.0, "r²SCAN": 74.5, "PBEsol": 75.6, "LDA": 77.5}, {"member": "n = 16 (Zn32Mg16O48)", "r²SCAN+rVV10": 72.8, "r²SCAN": 73.1, "PBEsol": 73.4, "LDA": 75.1}, {"member": "n = 24 (Zn24Mg24O48)", "r²SCAN+rVV10": 70.1, "r²SCAN": 70.8, "PBEsol": 70.7, "LDA": 71.9}, {"member": "n = 32 (Mg32Zn16O48)", "r²SCAN+rVV10": 66.3, "r²SCAN": 67.6, "PBEsol": 66.9, "LDA": 67.5}], "agreement": {"margin": 0.3, "all methods": {"on_each_member's_sign": {"agree": 5, "disagree": 0}, "on_each_pair's_order": {"agree": 10, "disagree": 0}}, "r²SCAN against r²SCAN+rVV10": {"on_each_member's_sign": {"agree": 5, "disagree": 0}, "on_each_pair's_order": {"agree": 10, "disagree": 0}, "mean_difference": 0.26, "mean_absolute_difference_as_percent_of_the_mean_size": 0.9, "mean_absolute_difference_in_changes_between_members_as_percent_of_their_mean_size": 18.7}, "PBEsol against r²SCAN+rVV10": {"on_each_member's_sign": {"agree": 5, "disagree": 0}, "on_each_pair's_order": {"agree": 10, "disagree": 0}, "mean_difference": 0.6, "mean_absolute_difference_as_percent_of_the_mean_size": 0.8, "mean_absolute_difference_in_changes_between_members_as_percent_of_their_mean_size": 0.0}, "LDA against r²SCAN+rVV10": {"on_each_member's_sign": {"agree": 5, "disagree": 0}, "on_each_pair's_order": {"agree": 10, "disagree": 0}, "mean_difference": 2.1, "mean_absolute_difference_as_percent_of_the_mean_size": 2.9, "mean_absolute_difference_in_changes_between_members_as_percent_of_their_mean_size": 14.4}}}]}